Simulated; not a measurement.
{"formula": "LaAgSbO", "space_group": "P4/nmm", "property": "Mössbauer parameters", "of": {"nucleus": "121Sb"}, "method": {"name": "r²SCAN", "program": "dft", "known_error": "In our tests its isomer shifts missed 16 measured ones by 0.5 mm/s on average, and its quadrupole couplings missed 83 measured ones of various elements, three of them Sb's, by 10% in the median."}, "notes": ["The parameters are for atoms at rest. Velocities are for the γ ray of 37.13 keV. The coupling is eQVzz, for the ground level's tabulated quadrupole moment Q of −543 mb (Stone, IAEA, INDC(NDS)-0833, 2021).", "The isomer shift is against InSb, from the density at the nucleus by a straight line that is fitted to the measured shifts of 16 sites. In our tests that line put InSb itself at +0.47 mm/s, and not at zero. How well it ranks similar crystals hasn't been tested.", "Spin–orbit coupling is left out, which can move the gradients at and beside Sb. In our tests it moved some heavy elements' by next to nothing, and Bi's in Bi₂Se₃ by over half."], "structure": {"origin_choice": 2, "cell": {"a": 4.144, "c": 10.438}, "sites": [["La", "2c", 0.25, 0.25, 0.3859], ["Ag", "2a", 0.75, 0.25, 0], ["Sb", "2c", 0.25, 0.25, 0.8147], ["O", "2b", 0.75, 0.25, 0.5]], "relaxed_in": "r²SCAN", "starting_structure": "a calculated one from the Alexandria database"}, "values": {"sites": {"Sb": {"isomer_shift_mm_per_s": 0.11, "quadrupole_coupling_mm_per_s": 8.73, "Vzz_1e21_V_per_m2": -19.9, "asymmetry": 0, "Vzz_axis": "along c"}}}, "ground_state": {"method": "r²SCAN", "program": "dft", "energy_above_hull_meV_per_atom": 34, "magnetic_order": "none"}, "notes_on_the_results": {"notes": ["By Löwdin's projections, Sb's valence shell holds 1.70 s and 3.93 p electrons, of which the p orbital along the axis of Vzz holds 1.44 electrons, and the two across it 1.24 each on average. These counts move charge from anions to cations, so they compare only between sites with like neighbours, and to about 0.03 electron. In our tests an imbalance of under 0.2 electron followed the gradient poorly. In a few test crystals an s electron was worth about −19 mm/s of shift, and a p electron +1."]}, "run_times": {"this_property": ["r²SCAN single point with electric field gradients (8 atoms, 2,250 k-points): 16 s on 16 vCPUs (AMD EPYC).", "r²SCAN single point with electric field gradients (8 atoms, 1,014 k-points): 29 s on 4 vCPUs (AMD EPYC).", "r²SCAN single point (8 atoms, 486 k-points): 22 s on 4 vCPUs (AMD EPYC).", "Together these used 7.7 vCPU-minutes."]}}